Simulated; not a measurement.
{"formula": "Ba2MgCuZn2", "space_group": "Ibam", "property": "magnetic ground state among collinear orders", "method": {"name": "r²SCAN", "program": "dft", "known_error": "On metals with no moment on V to Ni or in an f shell in our tests, it told rightly whether a magnet has a net moment or is an antiferromagnet in 4 of 7, gave moments to 7 of 18 that have no magnetic order, and made weak magnets' moments several times too large. Its competing phases and elements may have used any of our builds. Put on one zero, their energies agreed within 0.13 meV per atom in nine of ten, but about one magnetic run in fifty ended in another state."}, "notes": ["The moments are spins alone, and a site's is that within a sphere whose radius is about 0.4 of its atom's shortest bond.", "The polarisation is averaged over about 0.1 eV."], "caution": "Some of these results are doubtful; see the notes after them.", "values": {"magnetic_order": "ferromagnetic", "kind_of_order_is_decided_in_this_method": true, "net_moment_μB_per_formula_unit": 0.53, "magnetisation_T": 0.036, "site_moments_μB": {"Ba": 0.05}, "spin_polarisation_at_fermi_level_percent": 0, "list_of_orders": [{"order": "parallel spins", "energy_meV_per_magnetic_atom": -2.8}, {"order": "no moments", "energy_meV_per_magnetic_atom": 0}]}, "structure": {"cell": {"a": 7.205, "b": 14.749, "c": 6.507}, "sites": [["Ba", "8j", 0.2226, 0.3369, 0], ["Mg", "4a", 0, 0, 0.25], ["Cu", "4b", 0.5, 0, 0.25], ["Zn", "8j", 0.2229, 0.5768, 0]], "relaxed_in": "r²SCAN", "starting_structure": "a calculated one from the Alexandria database"}, "ground_state": {"method": "r²SCAN", "program": "dft", "energy_above_hull_meV_per_atom": 85}, "notes_on_the_results": {"notes": ["By their coarse meshes of k-points, the list's energies can be several meV off.", "DFT often gives a metal weak moments that the real one lacks, so this one's may not be real.", "This is the lowest state found from eight collinear starts. The list's distances and energies, per Ba, are from rougher runs with fewer k-points, on the structure relaxed from parallel spins. With the full k-points, and relaxed only where that promised a gain, the best other state lies 5.2 meV per Ba higher. Most of the moment lies outside the spheres of the atoms that count as magnetic, so these energies aren't couplings between those atoms' spins."]}}